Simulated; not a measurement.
{"material": "amorphous SiO₂/largely crystalline HfO₂ with an oxide layer of 50% Ta and 50% Tl", "family": "dipole layers between amorphous silica and largely crystalline hafnia", "design": {"dopant": "Tl", "codopant": "Ta", "share": 50}, "added_cations_1e14_per_cm2": {"Ta": 3.63, "Tl": 3.63}, "method": "Learned potentials made this structure. NEP89 quenched the two films, and PET-MAD relaxed them, and then, with every mass set to 25 u, melted the middle of the stack at 5000 K, held it at 3200 K for 4.5 ps, cooled it to 1400 K in 9 ps and then to 100 K, and relaxed it. r²SCAN at 500 eV (PAW, Γ point, dipole correction) then relaxed it for up to 12 steps, towards 0.12 eV/Å. Atoms tagged 0 stayed where the potentials put them, and those tagged 2 moved as one body. The undoped stacks' and crystalline oxides' values were calculated beforehand in the DFT code, with the same PAW files. A threshold shift is the vacuum step of a blank, which is the same stack with a layer of HfO₂, less this stack's.", "check_against_measurements": "This method missed its check: for six elements, differences between mean shifts were 0.32 V off, where 0.25 was allowed and predicting no change gives 0.44. That supports a large change's direction, and not its size. The other quantities are unchecked. No measured shift was compared for Tl.", "limits": "There is no silicon channel, gate metal or fixed charge, and the layer was put at the interface by hand. The potentials have no explicit long-range electrostatics. PET-MAD's energies favour large dipoles more than r²SCAN's do, so it probably exaggerates differences between layers. The slab's free faces can set its gap. The melt's height is fixed by an assumed volume for each oxide, which the added thickness mostly repeats.", "note": "This is one small glass. Its step scatters from glass to glass by 0.6 to 1.2 V, depending on the layer, so only the mean of many is a prediction. A state's shares are as the DFT code divides it among the atoms, and another division would give other shares.", "zero_of_the_shifts": "The blank only adds HfO₂ to HfO₂, which should shift nothing, yet its vacuum step lies 0.26 ± 0.05 V from that of the stack with no layer, for an unknown cause. So the zero of these shifts is unsure by about that much, and those from the blank were mostly more negative than the measured ones.", "threshold_shift_of_all_cells_V": {"mean": -0.627, "standard_error": 0.073, "cells": 128, "mean_from_the_stack_with_no_layer": -0.362}, "r2SCAN": {"vacuum_step_hafnia_less_silica_eV": -1.126, "slab_gap_eV": 3.253, "highest_filled_state_shares": {"O": 0.6, "Si": 0.04, "Hf": 0.01, "Ta": 0.0, "Tl": 0.36}, "lowest_empty_state_shares": {"O": 0.37, "Si": 0.0, "Hf": 0.09, "Ta": 0.52, "Tl": 0.02}, "threshold_shift_V": 0.358, "largest_force_left_eV_per_angstrom": 0.106, "dopants": {"Ta": {"effective_coordination_number": 5.31, "oxygen_bond_angstrom": 1.966, "share_of_its_oxygens_on_Si": 0.15, "share_of_its_oxygens_on_Hf": 0.85}, "Tl": {"effective_coordination_number": 4.59, "oxygen_bond_angstrom": 2.742, "share_of_its_oxygens_on_Si": 0.55, "share_of_its_oxygens_on_Hf": 0.5}}, "Si_O_Si_bridges": 45, "oxygens_on_one_Si": 6, "O_O_bonds": 0}, "structure_from_the_learned_potentials": {"cell_angstrom": [10.5, 10.5, 30.0], "elements": "O Si Si O O Si Si O O Si O O O O O O Si Si O O O O O Si O O O O O Si O O Si Si Si O O O O O Si O Si O O Si O Si O O O O O O Si Si Si O Si O Si O O O O O Si Si Si O O O O O Hf O O O O O Hf O Hf O Hf O O O O Hf O O O O O Hf O Hf Hf O Hf O O Hf Hf O O O O Hf O O Hf O O Hf Hf O Hf Hf O Hf Hf O O O Hf O O O O Hf O Hf O O Hf Hf O O O O O O O Ta O Ta Ta Ta Tl Tl O Tl O O O O O O O Tl O O", "tags": "10001001011011011111001100001111101001110010110010011001110010110010011122221221212122121122222112222121121211221221121211111121211221122211111111111111111111111111", "positions_angstrom": [[8.165, 10.374, 11.676], [0.858, 0.258, 6.837], [0.683, 7.931, 6.489], [0.767, 7.976, 8.119], [4.703, 5.742, 12.856], [5.648, 7.048, 6.744], [1.409, 3.101, 6.902], [3.86, 8.871, 11.192], [6.904, 7.275, 5.691], [1.784, 2.333, 12.577], [10.123, 9.294, 12.686], [8.52, 2.298, 8.364], [2.729, 2.68, 13.794], [5.605, 0.047, 12.03], [2.857, 6.079, 8.209], [1.159, 0.842, 12.599], [2.534, 8.022, 11.575], [6.96, 0.904, 11.914], [9.634, 5.533, 11.818], [1.536, 8.848, 10.616], [10.346, 3.455, 6.644], [1.143, 9.414, 5.955], [2.345, 2.35, 11.047], [9.281, 9.295, 11.278], [4.306, 6.373, 6.088], [8.108, 4.556, 7.143], [7.948, 8.412, 7.776], [8.141, 2.042, 5.891], [8.633, 7.826, 11.259], [7.863, 2.773, 9.779], [7.948, 2.322, 15.817], [2.534, 6.569, 10.854], [5.598, 6.348, 11.733], [8.178, 8.204, 6.155], [5.418, 9.175, 11.195], [1.36, 10.481, 8.36], [1.685, 6.778, 5.961], [0.457, 7.979, 16.493], [6.201, 9.373, 9.764], [2.132, 7.998, 13.149], [8.206, 0.493, 6.445], [6.148, 6.028, 7.892], [8.002, 1.205, 14.628], [6.993, 0.261, 7.54], [0.468, 3.37, 12.643], [0.173, 0.056, 13.564], [1.627, 2.932, 8.489], [8.802, 3.104, 6.968], [9.903, 9.61, 9.832], [5.395, 8.51, 7.473], [6.852, 3.969, 9.394], [9.063, 3.179, 10.79], [4.971, 6.386, 10.195], [9.749, 0.4, 6.959], [2.838, 5.842, 6.615], [2.119, 3.456, 9.91], [8.448, 6.263, 10.987], [7.096, 5.693, 11.651], [6.639, 9.308, 8.208], [1.596, 1.596, 6.269], [10.247, 4.102, 11.398], [2.412, 4.269, 6.329], [6.043, 7.936, 12.03], [6.893, 1.788, 10.584], [9.667, 7.594, 5.966], [8.064, 9.692, 5.45], [3.488, 5.884, 9.731], [0.899, 9.18, 9.21], [7.376, 5.182, 8.46], [8.443, 5.999, 9.384], [7.452, 10.332, 15.258], [3.495, 4.277, 9.856], [4.684, 6.436, 22.738], [4.354, 8.186, 24.549], [3.206, 9.936, 24.124], [7.163, 4.686, 24.503], [6.03, 4.609, 20.818], [9.608, 8.189, 24.547], [7.206, 9.94, 22.544], [9.856, 4.129, 17.146], [0.542, 1.187, 23.017], [3.315, 4.779, 20.552], [5.799, 4.686, 23.025], [8.64, 8.107, 19.969], [3.209, 2.936, 24.121], [1.911, 4.692, 24.5], [3.886, 2.881, 18.962], [7.212, 6.43, 22.542], [3.196, 1.066, 20.717], [7.47, 9.74, 20.451], [4.682, 2.936, 22.73], [4.68, 9.939, 22.739], [9.933, 6.44, 22.734], [1.91, 1.187, 24.49], [9.607, 4.692, 24.55], [3.879, 7.249, 17.013], [0.806, 8.286, 20.88], [8.462, 6.437, 24.127], [5.797, 1.189, 23.028], [9.605, 1.182, 24.545], [8.46, 2.938, 24.132], [7.49, 5.112, 16.015], [1.956, 2.94, 22.537], [2.342, 2.956, 20.44], [4.745, 4.824, 19.068], [7.212, 2.937, 22.545], [0.712, 1.001, 20.904], [9.932, 2.941, 22.741], [8.764, 2.702, 18.863], [6.836, 9.912, 17.179], [9.926, 9.937, 22.728], [7.166, 8.186, 24.495], [10.066, 4.639, 19.219], [1.956, 9.934, 22.536], [1.961, 6.436, 22.537], [7.346, 2.991, 20.409], [7.455, 6.445, 20.459], [4.351, 1.191, 24.549], [6.928, 6.587, 17.269], [3.209, 6.436, 24.125], [3.222, 6.409, 18.676], [4.669, 0.895, 19.116], [2.059, 6.576, 20.397], [5.479, 0.882, 17.237], [3.15, 8.999, 16.022], [0.859, 4.697, 20.839], [0.547, 4.691, 23.022], [3.219, 8.289, 20.635], [1.913, 8.189, 24.494], [0.874, 4.416, 10.305], [8.645, 4.625, 20.701], [8.46, 9.936, 24.126], [7.163, 1.191, 24.504], [9.975, 8.248, 18.292], [6.532, 3.636, 18.454], [4.353, 4.682, 24.544], [0.546, 8.19, 23.019], [5.795, 8.188, 23.025], [0.444, 6.508, 18.967], [6.013, 6.521, 19.079], [3.193, 10.075, 18.76], [9.525, 1.041, 14.129], [0.748, 2.742, 19.104], [6.357, 8.146, 21.056], [8.603, 10.426, 18.46], [2.162, 9.807, 20.382], [8.377, 5.748, 18.498], [8.046, 3.699, 17.098], [1.767, 8.219, 15.121], [9.978, 1.138, 19.414], [7.802, 7.897, 14.081], [1.154, 4.41, 15.156], [2.648, 6.544, 15.619], [4.99, 3.942, 14.322], [5.021, 5.606, 16.994], [6.028, 1.366, 20.702], [7.162, 1.703, 13.314], [0.541, 9.977, 18.917], [8.644, 1.1, 20.76], [6.065, 9.795, 19.09], [5.718, 8.217, 16.722], [2.996, 1.182, 16.037], [0.978, 9.988, 14.813], [8.246, 8.165, 17.188]]}, "structure_after_r2SCAN": {"cell_angstrom": [10.5, 10.5, 30.0], "elements": "O Si Si O O Si Si O O Si O O O O O O Si Si O O O O O Si O O O O O Si O O Si Si Si O O O O O Si O Si O O Si O Si O O O O O O Si Si Si O Si O Si O O O O O Si Si Si O O O O O Hf O O O O O Hf O Hf O Hf O O O O Hf O O O O O Hf O Hf Hf O Hf O O Hf Hf O O O O Hf O O Hf O O Hf Hf O Hf Hf O Hf Hf O O O Hf O O O O Hf O Hf O O Hf Hf O O O O O O O Ta O Ta Ta Ta Tl Tl O Tl O O O O O O O Tl O O", "tags": "10001001011011011111001100001111101001110010110010011001110010110010011122221221212122121122222112222121121211221221121211111121211221122211111111111111111111111111", "positions_angstrom": [[8.218, 10.278, 11.69], [0.858, 0.258, 6.837], [0.683, 7.931, 6.489], [0.767, 7.976, 8.119], [4.747, 5.672, 12.812], [5.648, 7.048, 6.744], [1.409, 3.101, 6.902], [3.928, 8.853, 11.077], [6.904, 7.275, 5.691], [1.844, 2.262, 12.572], [10.272, 9.202, 12.626], [8.52, 2.298, 8.364], [2.696, 2.778, 13.803], [5.662, 0.006, 12.05], [2.857, 6.079, 8.209], [1.46, 0.691, 12.641], [2.622, 7.995, 11.488], [7.039, 0.833, 11.921], [9.672, 5.45, 11.822], [1.58, 8.82, 10.584], [10.346, 3.455, 6.644], [1.143, 9.414, 5.955], [2.417, 2.325, 11.044], [9.35, 9.231, 11.28], [4.306, 6.373, 6.088], [8.108, 4.556, 7.143], [7.948, 8.412, 7.776], [8.141, 2.042, 5.891], [8.712, 7.759, 11.249], [7.853, 2.761, 9.77], [8.224, 1.973, 15.808], [2.586, 6.531, 10.81], [5.643, 6.31, 11.711], [8.178, 8.204, 6.155], [5.482, 9.142, 11.194], [1.36, 10.481, 8.36], [1.685, 6.778, 5.961], [0.828, 7.649, 16.387], [6.267, 9.356, 9.772], [2.305, 7.927, 13.065], [8.206, 0.493, 6.445], [6.148, 6.028, 7.892], [8.255, 0.973, 14.534], [6.993, 0.261, 7.54], [0.427, 3.155, 12.569], [0.423, -0.117, 13.546], [1.627, 2.932, 8.489], [8.802, 3.104, 6.968], [9.921, 9.6, 9.829], [5.395, 8.51, 7.473], [6.852, 3.969, 9.394], [9.071, 3.165, 10.742], [5.02, 6.348, 10.171], [9.749, 0.4, 6.959], [2.838, 5.842, 6.615], [2.168, 3.423, 9.906], [8.501, 6.198, 10.98], [7.14, 5.653, 11.636], [6.639, 9.308, 8.208], [1.596, 1.596, 6.269], [10.275, 4.018, 11.377], [2.412, 4.269, 6.329], [6.077, 7.892, 12.028], [6.941, 1.742, 10.604], [9.667, 7.594, 5.966], [8.064, 9.692, 5.45], [3.539, 5.846, 9.699], [0.899, 9.18, 9.21], [7.376, 5.182, 8.46], [8.474, 5.965, 9.374], [7.772, 10.027, 15.05], [3.546, 4.239, 9.804], [5.169, 6.083, 22.545], [4.839, 7.832, 24.356], [3.69, 9.583, 23.93], [7.648, 4.333, 24.309], [6.487, 4.274, 20.634], [10.092, 7.836, 24.353], [7.69, 9.586, 22.35], [10.323, 3.762, 16.964], [1.026, 0.833, 22.823], [3.782, 4.448, 20.351], [6.283, 4.332, 22.831], [9.069, 7.76, 19.804], [3.693, 2.582, 23.927], [2.395, 4.338, 24.306], [4.331, 2.538, 18.77], [7.696, 6.077, 22.348], [3.682, 0.718, 20.548], [7.888, 9.42, 20.256], [5.166, 2.583, 22.537], [5.165, 9.586, 22.545], [10.418, 6.086, 22.54], [2.394, 0.833, 24.296], [10.091, 4.338, 24.356], [4.302, 6.942, 16.801], [1.254, 7.941, 20.673], [8.946, 6.083, 23.933], [6.281, 0.835, 22.834], [10.089, 0.829, 24.351], [8.945, 2.584, 23.938], [7.937, 4.794, 15.825], [2.441, 2.587, 22.343], [2.807, 2.608, 20.246], [5.19, 4.494, 18.867], [7.696, 2.584, 22.352], [1.204, 0.658, 20.708], [10.417, 2.587, 22.548], [9.222, 2.37, 18.701], [7.246, 9.591, 17.005], [10.411, 9.583, 22.535], [7.65, 7.833, 24.302], [10.541, 4.288, 19.037], [2.441, 9.58, 22.342], [2.445, 6.083, 22.343], [7.81, 2.663, 20.232], [7.896, 6.101, 20.269], [4.835, 0.838, 24.355], [7.362, 6.274, 17.072], [3.693, 6.082, 23.931], [3.669, 6.099, 18.475], [5.112, 0.545, 18.941], [2.528, 6.235, 20.201], [5.873, 0.544, 17.062], [3.525, 8.768, 15.906], [1.338, 4.33, 20.647], [1.032, 4.337, 22.828], [3.672, 7.955, 20.45], [2.398, 7.835, 24.3], [0.94, 4.386, 10.345], [9.111, 4.288, 20.511], [8.944, 9.582, 23.932], [7.647, 0.837, 24.31], [10.395, 7.912, 18.184], [6.981, 3.316, 18.304], [4.838, 4.329, 24.35], [1.03, 7.837, 22.825], [6.279, 7.834, 22.831], [0.887, 6.159, 18.806], [6.459, 6.184, 18.879], [3.605, 9.757, 18.563], [9.782, 0.912, 14.038], [1.215, 2.387, 18.919], [6.806, 7.8, 20.856], [9.0, 10.103, 18.324], [2.608, 9.472, 20.19], [8.814, 5.383, 18.292], [8.479, 3.422, 16.968], [2.11, 8.022, 15.037], [10.416, 0.804, 19.248], [8.105, 7.636, 14.017], [1.034, 4.645, 14.789], [3.031, 6.324, 15.425], [5.055, 3.828, 14.2], [5.446, 5.295, 16.784], [6.531, 0.988, 20.499], [7.339, 1.589, 13.325], [0.962, 9.638, 18.746], [9.134, 0.764, 20.621], [6.466, 9.427, 18.898], [6.143, 7.9, 16.5], [3.353, 0.988, 15.907], [1.172, 9.755, 14.808], [8.656, 7.857, 17.048]]}, "run_times": ["melt and quench of 2 cells with the learned potential PET-MAD, 64 runs (164 atoms): 2,117 to 5,622 s each on 4 vCPUs (AMD EPYC, Intel Xeon).", "r²SCAN relaxation, 128 runs (164 atoms): 115 to 777 s each on 16 vCPUs (AMD EPYC, Intel Xeon).", "HSE06 single point, 4 runs (164 atoms): 643 to 810 s each on 16 vCPUs (AMD EPYC)."]}